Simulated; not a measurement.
{"formula": "C18H10Cl2O2", "space_group": "P-1", "property": "refractive index and optical absorption", "method": {"name": "r²SCAN+rVV10 by independent particles, moved to HSE06's gap, without excitons, local fields, phonons or spin–orbit coupling", "program": "dft", "known_error": "In our tests on three crystals of molecules or rare-gas atoms the refractive index was 6 to 9% too high, partly because their relaxed cells are denser than the measured ones."}, "notes": ["Local fields, which are strong in a molecule or a molecular ion, would lower the index most along its bonds, and can halve the birefringence, though they hardly changed a carbonate's.", "The onsets rest on HSE06's gap, which is too narrow in such crystals, and leave out excitons, which lower a real edge and so take back much of that error, or reverse it. In our two tests, that gap lay 0.3 and 0.4 eV above the measured edge of absorption.", "Coordinates of k are in the reciprocal axes of the conventional cell.", "The remaining notes are on the crystal's structure and ground state.", "In a crystal of molecules, the gap in r²SCAN+rVV10 was typically 35 to 45% narrower than by G₀W₀ in our tests."], "structure": {"cell": {"a": 6.848, "b": 8.07, "c": 13.775, "alpha": 78.2, "beta": 80.96, "gamma": 65.05}, "sites": [["C", "2i", 0.0587, 0.1891, 0.2732], ["C", "2i", 0.0357, 0.2096, 0.9876], ["C", "2i", 0.0917, 0.4671, 0.1509], ["C", "2i", 0.1227, 0.4443, 0.8752], ["C", "2i", 0.1758, 0.705, 0.0394], ["C", "2i", 0.1574, 0.2958, 0.2194], ["C", "2i", 0.1651, 0.2999, 0.6272], ["C", "2i", 0.1748, 0.1602, 0.58], ["C", "2i", 0.185, 0.2842, 0.9442], ["C", "2i", 0.2404, 0.5438, 0.108], ["C", "2i", 0.2294, 0.438, 0.5747], ["C", "2i", 0.2513, 0.0065, 0.4324], ["C", "2i", 0.2583, 0.0429, 0.3187], ["C", "2i", 0.2479, 0.1566, 0.4797], ["C", "2i", 0.3079, 0.4334, 0.476], ["C", "2i", 0.3195, 0.2925, 0.4281], ["C", "2i", 0.3735, 0.1749, 0.2625], ["C", "2i", 0.4262, 0.2817, 0.3269], ["H", "2i", 0.1063, 0.7993, 0.717], ["H", "2i", 0.1075, 0.3008, 0.705], ["H", "2i", 0.0841, 0.0861, 0.0431], ["H", "2i", 0.1226, 0.0539, 0.6196], ["H", "2i", 0.2923, 0.7624, 0.0057], ["H", "2i", 0.2381, 0.5033, 0.8415], ["H", "2i", 0.2233, 0.5471, 0.6113], ["H", "2i", 0.3501, 0.217, 0.9649], ["H", "2i", 0.4059, 0.4763, 0.128], ["H", "2i", 0.3612, 0.5385, 0.4349], ["O", "2i", 0.2374, 0.8678, 0.4808], ["O", "2i", 0.4581, 0.6367, 0.7075], ["Cl", "2i", 0.3411, 0.8293, 0.2723], ["Cl", "2i", 0.4021, 0.9232, 0.8228]], "relaxed_in": "r²SCAN+rVV10", "starting_structure": "a measured one from the Crystallography Open Database"}, "values": {"refractive_index_at_long_wavelengths": 1.9, "electronic_permittivity": 3.59, "refractive_index_at_589_nm": 1.98, "refractive_index_at_589_nm_by_polarisation": {"at 26° from a": 1.81, "at 35° from c": 1.9, "at 38° from b": 2.21}, "birefringence_at_long_wavelengths": 0.324, "birefringence_at_589_nm": 0.403, "abbe_number": 12, "onset_of_direct_absorption_at_1_per_μm_eV": 2.93, "onset_above_band_gap_eV": 0.01, "onset_of_direct_absorption_at_10_per_μm_eV": 3.83, "direct_absorption_at_589_nm_per_μm": 0, "efficiency_of_an_ideal_solar_cell_0.5_μm_thick_by_direct_absorption_percent": 5.1}, "ground_state": {"method": "r²SCAN+rVV10", "program": "dft", "energy_above_hull_meV_per_atom": 294, "magnetic_order": "none"}, "notes_on_the_results": {"notes": ["Every transition is moved up by 0.76 eV, which makes the least direct gap 2.91 eV, as in HSE06. That is also its band gap.", "The transition across r²SCAN+rVV10's least direct gap, at the zone-boundary point k = (0.5, 0.5, 0.5), is weak: its Kane energy 2|p|²/m is 0.18 eV, as a mean over polarisations. The first transition at that point whose mean Kane energy is 1 eV or more lies 1.44 eV higher.", "Some polarisation reaches 1 per μm at 2.91 eV, and at 3.65 eV all of them do, a spread of 0.74 eV. The first polarisation lies at 52° from c and the last at 54° from a, 62° apart. In between, the strongest absorption falls back to 1.4 per μm, at 3.48 eV.", "Up to 10 eV, the mean ε₂, smoothed by 0.1 eV, has 6 peaks, of which the lowest in energy and the most prominent are 0.49 at 3.2 eV, 6.3 at 4.5 eV, 2.7 at 5.3 eV and 2.9 at 6.2 eV.", "Sunlight (AM1.5G) offers 2.4 mA/cm² above the band gap of 2.91 eV, of which a film 500 nm thick on a mirror, with no reflection at its front, absorbs 2.1. With only the radiative loss of a perfect absorber with that gap, a film's efficiency would be 5.1%.", "The remaining notes are on the crystal's structure and ground state.", "Its volume ends 7% smaller than in the measured structure from which it began. The calculation leaves out thermal and zero-point expansion."]}, "run_times": {"this_property": ["HSE06 single point with band energies (64 atoms, 18 k-points, bands at 6 k-points): 66 s on 32 vCPUs (Intel Xeon).", "r²SCAN+rVV10 single point with independent-particle optics (64 atoms, 24 k-points, 12-point k-mesh for the optics, 268 bands, k·p interpolation between the k-points): 80 s on 16 vCPUs (Intel Xeon).", "r²SCAN+rVV10 single point with independent-particle optics (64 atoms, 24 k-points, 1 k-point for the optics, 84 empty bands): 55 s on 16 vCPUs (Intel Xeon).", "Together these used 71 vCPU-minutes."]}}